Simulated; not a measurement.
{"formula": "TiMoN", "space_group": "P4/nmm", "property": "band gap", "method": {"name": "HSE06, without phonons or spin–orbit coupling", "program": "dft", "known_error": "In our tests HSE06 closed several narrow gaps, of up to 0.3 eV, and an optical one of 0.75 eV. A zero can also be false where the real crystal has a lower symmetry."}, "notes": ["The calculation keeps the crystal's symmetry, so it could miss a gap that needs orbitals or charges to order, or atoms to pair."], "values": {"band_gap_eV": 0.0}, "structure": {"origin_choice": 2, "cell": {"a": 3.053, "c": 7.589}, "sites": [["Ti", "2c", 0.25, 0.25, 0.1416], ["Mo", "2c", 0.25, 0.25, 0.5929], ["N", "2c", 0.25, 0.25, 0.8705]], "relaxed_in": "r²SCAN", "starting_structure": "a calculated one from the Alexandria database"}, "ground_state": {"method": "r²SCAN", "program": "dft", "energy_above_hull_meV_per_atom": 116, "band_gap_eV": 0.0, "magnetic_order": "none"}, "run_times": {"this_property": ["HSE06 single point with band energies (6 atoms, 200 k-points, bands at 7 k-points): 11 s on 16 vCPUs (AMD EPYC).", "HSE06 single point (6 atoms, 200 k-points): 9 s on 16 vCPUs (AMD EPYC).", "Together these used 5.3 vCPU-minutes."]}}